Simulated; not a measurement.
{"formula": "La2Rh3AlSi4", "space_group": "P-4m2", "property": "relaxed structure and formation energy", "method": {"name": "r²SCAN", "program": "dft", "known_error": "On alloys and other crystals with few anions or none in our tests, it missed measured formation enthalpies by 0.05 eV per atom and volumes by 1.5% on average. Its competing phases and elements may have used any of our builds. Put on one zero, their energies agreed within 0.13 meV per atom in nine of ten, but about one magnetic run in fifty ended in another state."}, "notes": ["A learned potential took the relaxation's first steps, and DFT finished it. No distortion of lower symmetry was looked for, except any that an order of spins or orbitals brings, so the crystal may be unstable against one.", "The hull is built from a list of measured and predicted phases of these elements, in the same method. Most of those were relaxed by a learned potential and then loosely by DFT, which in a few left the potential's cell as it was.", "In our tests the cohesive energies of 22 transition metals missed by 0.4 eV per atom on average, and a compound carries its elements' errors in proportion.", "The states at the Fermi level are averaged over about 0.1 eV.", "A label such as Rh1 counts that element's sites, in the structure's order.", "The formation energy is relative to double hcp La, fcc Rh, fcc Al and diamond Si.", "Our list of phases has no other structure of this formula, so none was compared."], "values": {"formation_energy_eV_per_atom": -0.959, "energy_above_hull_meV_per_atom": 70, "cohesive_energy_eV_per_atom": 5.6, "band_gap_eV": 0.0, "states_at_fermi_level_per_eV_per_atom": 0.5, "unenhanced_sommerfeld_coefficient_mJ_per_K2_per_mol_of_atoms": 1.18, "density_g_per_cm3": 6.71, "volume_Å3_per_atom": 17.95, "magnetic_order": "none", "dimensions_of_bonding": 3, "is_polar": false, "nearest_neighbours_Å": {"Rh–Si": 2.42, "Al–Si": 2.55, "La–Si": 3.19}, "neighbours": {"La": "8 Si (4 at 3.19 and 4 at 3.24 Å), 6 Rh (4 at 3.22 and 2 at 3.37 Å) and 2 Al at 3.37 Å", "Rh1": "4 Si at 2.55 Å, 4 Al at 2.96 Å and 4 La at 3.37 Å", "Rh2": "5 Si (4 at 2.42 and 1 at 2.45 Å) and 4 La at 3.22 Å", "Al": "4 Si at 2.55 Å, 4 Rh at 2.96 Å and 4 La at 3.37 Å", "Si1 and Si2": "4 Rh at 2.42 Å, 4 Si at 2.96 Å and 4 La at 3.24 Å", "Si3": "3 Rh (1 at 2.45 and 2 at 2.55 Å), 2 Al at 2.55 Å and 4 La at 3.19 Å"}, "shortest_distances_of_other_pairs_Å": {"Rh–Rh": 3.83}, "lowest_mixture_of_other_formulas": [{"formula": "La2Rh3Si5", "space_group": "Ibam", "share_of_atoms": 0.5, "formation_energy_eV_per_atom": -0.997, "structure_is_from": "the Materials Project"}, {"formula": "La2RhSi3", "space_group": "P6/mmm", "share_of_atoms": 0.3, "formation_energy_eV_per_atom": -0.989, "structure_is_from": "the Materials Project"}, {"formula": "RhAl", "space_group": "Pm-3m", "share_of_atoms": 0.2, "formation_energy_eV_per_atom": -1.167, "structure_is_from": "the Materials Project"}], "energy_above_that_mixture_meV_per_atom": 70}, "structure": {"cell": {"a": 4.19, "c": 10.227}, "sites": [["La", "2g", 0, 0.5, 0.2579], ["Rh", "1a", 0, 0, 0], ["Rh", "2g", 0, 0.5, 0.619], ["Al", "1b", 0.5, 0.5, 0], ["Si", "1c", 0.5, 0.5, 0.5], ["Si", "1d", 0, 0, 0.5], ["Si", "2g", 0, 0.5, 0.8585]], "relaxed_in": "r²SCAN", "before_relaxation": {"source": "a calculated one from the Alexandria database", "space_group": "P-4m2", "cell": {"a": 4.209, "c": 10.225}, "sites": [["La", "2g", 0, 0.5, 0.2583], ["Rh", "1a", 0, 0, 0], ["Rh", "2g", 0, 0.5, 0.6194], ["Al", "1b", 0.5, 0.5, 0], ["Si", "1c", 0.5, 0.5, 0.5], ["Si", "1d", 0, 0, 0.5], ["Si", "2g", 0, 0.5, 0.8577]]}}, "notes_on_the_results": {"notes": ["No lower state came from starting with parallel or opposed spins."]}, "run_times": {"relaxation_and_ground_state": ["The learned potential PET-MAD, first guess at the structure, which DFT may not use (10 atoms): 13 s on 4 vCPUs (AMD EPYC).", "r²SCAN single point, 8 runs (10 atoms): from 9 s (196 k-points, light settings) to 18 s (196 k-points, spin-polarised, light settings) on 4 vCPUs (AMD EPYC), summing to 1.8 min.", "r²SCAN single point, 3 runs (20 atoms, spin-polarised, light settings): from 13 s (100 k-points) to 24 s (128 k-points) on 16 vCPUs (AMD EPYC), summing to 51 s.", "r²SCAN relaxation (10 atoms, 256 k-points, 5 steps): 12 s on 16 vCPUs (AMD EPYC).", "r²SCAN single point with band energies (10 atoms, 256 k-points, bands at 126 k-points): 8 s on 16 vCPUs (AMD EPYC).", "Together these used 27 vCPU-minutes."]}}